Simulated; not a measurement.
{"formula": "ZnBe3Te4", "space_group": "P-43m", "property": "point defect", "of": {"defect": "Li on Be's site"}, "method": {"name": "r²SCAN supercell at one k-point, searched from several starting structures in PBEsol, corrected for its size, and set against HSE06's band edges", "program": "VASP 6.6.1, with our DFT code for the band edges and the permittivity, and pydefect 0.10.1 for the correction", "known_error": "Twenty-four acceptors' levels were 0.26 eV from measured ones on average, and mostly too deep; formation energies were 0.5 eV off for Schottky and Frenkel pairs, nearly all in halides, and a like calculation of neutral oxygen vacancies was 0.8 eV off."}, "notes": ["Charges from +1 to −1 were calculated, in a supercell of 48 atoms whose images lie 10.0 Å apart. There, at one mean-value k-point, away from Γ, VASP relaxed eight defect structures with PBEsol, and then, with r²SCAN, the best at each charge that the defect held. A relaxation stops, often at its first step in the second functional, once it is predicted to gain under 4 meV more in the first or 8 meV in the second, and that gain is counted. One that runs out of steps may have up to 50 meV left. The size correction (after Kumagai and Oba) uses a static permittivity of 8.8.", "The remaining notes are on the crystal's structure and ground state.", "The gap in r²SCAN is typically 20 to 30% too narrow, by our tests.", "With spin–orbit coupling a gap in r²SCAN is usually too narrow, so it needn't be nearer the real one than the gap without."], "caution": "Some of these results are doubtful; see the notes after them.", "structure": {"cell": {"a": 5.777}, "sites": [["Zn", "1a", 0, 0, 0], ["Be", "3c", 0, 0.5, 0.5], ["Te", "4e", 0.2595, 0.2595, 0.2595]], "relaxed_in": "r²SCAN", "starting_structure": "a calculated one, made by putting other elements into a structure from the Materials Project or the Crystallography Open Database and relaxing it with the learned potential PET-OMat"}, "values": {"host_band_gap_eV": 2.71, "stable_charges": [0, -1], "transition_levels": [{"charges": "0/-1", "above_valence_band_eV": 0.12, "below_conduction_band_eV": 2.59, "kind": "shallow acceptor"}], "formation_energy_with_fermi_level_at_valence_band_top_eV": {"0": 1.01, "-1": 1.13}, "formation_energy_with_fermi_level_in_mid_gap_eV": -0.23, "growth_for_these_energies": {"favours_the_defect": "most", "chemical_potentials_from_elements_at_0_K_eV": {"Li": -1.79, "Be": -0.93}, "in_equilibrium_with": ["the phases into which the crystal would decompose, in its place", "elemental Te", "solid BeTe from the Materials Project", "solid Li₂Te from the Materials Project"]}}, "ground_state": {"method": "r²SCAN", "program": "our DFT code", "energy_above_hull_meV_per_atom": 17, "magnetic_order": "none"}, "notes_on_the_results": {"notes": ["Aligned by the mean electrostatic potential, HSE06's valence-band top lies 0.28 eV below r²SCAN's, and its conduction-band bottom 0.18 eV above r²SCAN's, whose gap is 2.26 eV with the supercell's settings. These values leave out spin–orbit coupling, which narrows the ground state's gap by 0.28 eV. Unless it is said below, a deep level stays put while those edges move, so its depth changes by that edge's shift.", "The level (0/−1) is shallow: no deeper state of its hole was found by a search that began in PBEsol, and a hydrogen-like model with a calculated band mass of 0.67 free-electron masses binds it by roughly 0.12 eV.", "At a charge of −1, it has 4 Te at 2.63 Å, where Be had 4 Te at 2.47 Å.", "These energies put the crystal 17 meV per atom above its competing phases of other formulas, which is within the functional's error, so it is taken as level with them, which narrows the chemical potentials' range or fixes them.", "With the Fermi level at the valence-band top, the formation energy is 1.90 eV at a charge of +1. By these runs that charge is never stable, and in a larger cell the defect may not keep it.", "With the Fermi level less than 1.58 eV below the conduction-band bottom its energy is below zero, so it would form until it had pushed the Fermi level back.", "Only the nearest neighbours are listed, so longer bonds may be left out. HSE06 often makes so wide a gap too narrow, by a few tenths of an eV or, in the widest, by over 2 eV, so levels may lie further from one edge or both than is given, and one just inside the true gap may be missed. The edges' error also passes into the formation energies of charged states, and of those with a shallow or localised carrier."]}, "run_times": {"this_property": ["Our DFT code, r²SCAN single point (8 atoms, 54 k-points): 6 s on 4 vCPUs (AMD EPYC).", "Our DFT code, HSE06 single point (8 atoms, 54 k-points): 15 s on 16 vCPUs (AMD EPYC).", "Our DFT code, r²SCAN single point with band energies (8 atoms, 5×5×5 k-mesh, bands at 4 k-points): 8 s on 4 vCPUs (AMD EPYC).", "Our DFT code, r²SCAN DFPT Γ-point phonons, permittivity and Born charges with their ground state (8 atoms, 5×5×5 k-mesh, further k-points of its own for the field's response): 18 s on 16 vCPUs (AMD EPYC).", "pydefect, finite-size charge corrections, 8 runs: 2 to 3 s each on 4 vCPUs (AMD EPYC), summing to 18 s.", "Its runs, timed or not, include those on the perfect crystal, and any on an element, but not those behind its hull of competing phases."]}}